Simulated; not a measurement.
{"formula": "Ti2GaAl2", "space_group": "P4/m", "property": "plasma frequency and Fermi velocity", "method": {"name": "r²SCAN", "program": "The DFT code and BoltzTraP2 26.3.1", "known_error": "In our tests on 28 metals, its plasma frequencies missed the measured ones by 13% in the median and were mostly too high, most of all in the magnets Fe and FeSn, at 1.7 and 2.6 times the measured."}, "notes": ["BoltzTraP2 interpolated the bands from 1311 irreducible k-points. The sums over the Fermi surface are at 300 K, without spin–orbit coupling. The plasma frequency is Drude's, unscreened. All electrons are taken to have one mean free path λ, which isn't calculated. Correlations that make electrons heavier are left out."], "structure": {"cell": {"a": 6.273, "c": 3.997}, "sites": [["Ti", "4j", 0.1966, 0.3763, 0], ["Ga", "1a", 0, 0, 0], ["Ga", "1d", 0.5, 0.5, 0.5], ["Al", "4k", 0.1019, 0.6879, 0.5]], "relaxed_in": "r²SCAN", "starting_structure": "a calculated one from the Open Quantum Materials Database"}, "values": {"plasma_frequency_eV": 3.2, "rms_fermi_velocity_1e5_m_per_s": 3.32, "resistivity_times_mean_free_path_1e-16_ohm_m2": 16.9, "lowest_plasma_frequency_eV": 2.85, "highest_plasma_frequency_eV": 3.37, "resistivity_times_mean_free_path_along_best_axis_1e-16_ohm_m2": 16.2, "resistivity_times_mean_free_path_along_worst_axis_1e-16_ohm_m2": 18.3}, "ground_state": {"method": "r²SCAN", "program": "dft", "energy_above_hull_meV_per_atom": 15, "magnetic_order": "none"}, "notes_on_the_results": {"notes": ["The plasma frequency is 3.37 eV in the ab plane and 2.85 along c, with a root mean square of 3.20. On their own k-mesh, these sums have 0.56 states per eV and atom at the Fermi level.", "The resistivity times λ is 16.2 × 10⁻¹⁶ Ω m² in the ab plane and 18.3 along c, with a harmonic mean of 16.9."]}, "run_times": {"this_property": ["r²SCAN single point with band energies (10 atoms, 300 k-points, bands at 72 k-points): 14 s on 4 vCPUs (AMD EPYC).", "r²SCAN single point with band energies, 6 runs (10 atoms, 300 k-points): from 7 s (bands at 188 k-points) to 20 s (bands at 1,311 k-points) on 16 vCPUs (AMD EPYC), summing to 68 s.", "BoltzTraP2, band interpolation and Boltzmann transport, 4 runs (10 atoms, 5 bands): from 3 s (72 irreducible k-points) to 10 s (1,311 irreducible k-points) on 4 vCPUs (AMD EPYC), summing to 20 s.", "Together these used 20 vCPU-minutes."]}}